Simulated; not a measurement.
{"formula": "Fe2TiO4", "space_group": "C2/c", "property": "effective masses", "method": {"name": "r²SCAN+U without spin–orbit coupling or phonons, as the bare bands' conductivity masses, averaged over each edge's carriers at 300 K", "program": "The DFT code and BoltzTraP2 26.3.1"}, "notes": ["A carrier's mass is the harmonic mean over directions.", "The distance to the next band is the least at one k-point, among the states within 0.1 eV of the edge.", "A density-of-states mass is that of one band with both spins which would hold as many carriers.", "The moments are held in their order, which a real crystal may have lost at 300 K. Another order, even of nearly the same energy, can halve or double a heavy mass.", "Values are capped at 50 mₑ. A heavier mass is only rough, and the interpolation's noise can make it far too light.", "These masses can depend strongly on the U, and with the same U two codes differed by a quarter in one of our tests. Real carriers in such a crystal may hop as small polarons, which are left out.", "Coordinates of k are in the reciprocal axes of the conventional cell.", "The remaining notes are on the crystal's structure and ground state.", "In our tests on oxides, the gap in r²SCAN with a U missed measured ones by 0.5 eV on average, and was about as often too wide as too narrow.", "r²SCAN+U can choose the wrong magnetic order, or give one to a crystal that really has none."], "caution": "Some of these results are doubtful; see the notes after them.", "structure": {"cell": {"a": 10.361, "b": 6.146, "c": 10.282, "beta": 106.91}, "sites": [["Fe", "4a", 0, 0, 0], ["Fe", "4c", 0.25, 0.25, 0], ["Fe", "8f", 0.1842, 0.2514, 0.3078], ["Ti", "4b", 0, 0.5, 0], ["Ti", "4e", 0, 0.7635, 0.25], ["O", "8f", 0.1083, 0.2592, 0.1032], ["O", "8f", 0.1094, 0.4828, 0.8736], ["O", "8f", 0.1114, 0.2752, 0.6215], ["O", "8f", 0.1178, 0.0326, 0.8598]], "relaxed_in": "r²SCAN+U (U = 2.5 eV on Fe and 1.4 eV on Ti)", "starting_structure": "a calculated one from the Materials Project"}, "values": {"electron_mass_mₑ": 2.4, "electron_masses_by_direction_mₑ": {"at 4° from the normal to the bc plane": 1.6, "along b": 2.5, "at 4° from c": 4.4}, "electron_density_of_states_mass_mₑ": 1.5, "effective_density_of_conduction_states_at_300_K_per_cm3": 4.7e+19, "conduction_bottom_at": "Γ", "distance_to_the_next_conduction_band_of_its_spin_eV": 0.01, "distance_to_the_conduction_bottom_of_the_other_spin_eV": 0.11, "hole_mass_mₑ": 7.4, "hole_masses_by_direction_mₑ": {"at 2° from [101]": 4.0, "along b": 6.9, "at 2° from [10−1]": "over 50"}, "hole_density_of_states_mass_mₑ": 7.7, "effective_density_of_valence_states_at_300_K_per_cm3": 5.4e+20, "valence_top_at": "zone-boundary point k = (0.5, 0.5, −0.5)", "distance_to_the_next_valence_band_of_its_spin_eV": 0.0, "distance_to_the_valence_top_of_the_other_spin_eV": 0.12}, "ground_state": {"method": "r²SCAN+U", "program": "dft", "energy_above_hull_meV_per_atom": 9, "magnetic_order": "ferrimagnetic"}, "notes_on_the_results": {"notes": ["Holes, whose edge lies at the zone-boundary point k = (0.5, 0.5, −0.5): 3.96 mₑ at 2° from [101], 6.91 along b and 110 at 2° from [10−1], with a harmonic mean of 7.38. Their density-of-states mass, that of one band with both spins which would hold as many carriers as all their valleys do, is 7.74 mₑ. At the edge's own wavevector, the next band of its spin lies 0.16 eV lower. Among the states within 0.1 eV of the edge, that vertical distance falls to zero. The other spin's edge lies about 0.12 eV lower.", "The remaining notes are on the crystal's structure and ground state.", "The lowest calculated mixture of competing phases rests on the fitted energy of Fe, with which that metal's compounds are usually off by 0.1 eV for each of its atoms, and seldom by over 0.3. Alloys and other metal-rich compounds of Fe are left out in r²SCAN+U, and one of them might lower the mixture."], "on_the_method": {"known_error": "We have no test on magnets or on bands as narrow as its holes', whose masses depend strongly on the functional and the U, and whose real carriers often hop as small polarons."}}, "run_times": {"this_property": ["r²SCAN+U single point with band energies, 7 runs (28 atoms, 120 k-points, spin-polarised): from 29 s (bands at 12 k-points) to 2.2 min (bands at 320 k-points) on 16 vCPUs (AMD EPYC), summing to 8.9 min.", "BoltzTraP2, band interpolation and Boltzmann transport (28 atoms, 18 bands, 450 irreducible k-points): 36 s on 4 vCPUs (Intel Xeon).", "Together these used 2.4 vCPU-hours."]}}